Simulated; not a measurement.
{"formula": "Ba2CuGa3Al4", "space_group": "P-4m2", "property": "Bader charges", "method": {"name": "r²SCAN, with Bader's analysis of the density", "program": "our DFT code", "known_error": "In our tests on over 100 crystals, our DFT code's and VASP's mean charges of an element differed by 0.01 e in the median, and by about 0.3 e at most, in perchlorates, where our DFT code's match a calculation with all the electrons."}, "notes": ["Sites are numbered by element in the order of the structure's list, and are given only where an element's atoms differ by 0.05 e or more.", "A Bader charge is not an oxidation state: in a salt it's usually smaller, and in an alloy it also counts how the atoms share the space.", "Our own script averages the atoms' charges, and gives any maximum of the density on a bond between two like atoms of a non-metal or metalloid to those atoms.", "Electrons between the atoms, as in an electride, count as an atom's unless the density has a maximum there."], "values": {"mean_charges_e": {"Ba": 1.16, "Cu": -0.96, "Ga": -1.44, "Al": 0.74}, "charges_of_unlike_sites_e": {"Ga1": -1.27, "Ga2": -1.52, "Al1": 0.7, "Al2": 0.68, "Al3": 0.79}, "mean_basin_volumes_Å3": {"Ba": 25.9, "Cu": 22.1, "Ga": 28.0, "Al": 15.8}}, "structure": {"cell": {"a": 4.468, "c": 11.08}, "sites": [["Ba", "2g", 0, 0.5, 0.2457], ["Cu", "1a", 0, 0, 0], ["Ga", "1b", 0.5, 0.5, 0], ["Ga", "2g", 0, 0.5, 0.6357], ["Al", "1c", 0.5, 0.5, 0.5], ["Al", "1d", 0, 0, 0.5], ["Al", "2g", 0, 0.5, 0.8824]], "relaxed_in": "r²SCAN", "starting_structure": "a calculated one from the Alexandria database"}, "ground_state": {"method": "r²SCAN", "program": "our DFT code", "energy_above_hull_meV_per_atom": 61, "magnetic_order": "none"}, "run_times": {"this_property": ["Our DFT code, r²SCAN single point with Bader charges (10 atoms, 384 k-points): 36 s on 4 vCPUs (AMD EPYC)."]}}